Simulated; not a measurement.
{"material": "HfO2 with Y on 6.25% of the cation sites and compensating vacancies on 1.56% of the O sites, with the dopants in quasi-random arrangement 2, stress-free", "series": ["HfO2 with 2 Y on cation sites and 1 anion vacancy, in a cell of 32 formula units, stress-free: the dopants' arrangement changes", "HfO2 with 2 X on cation sites and 1 anion vacancy, in a cell of 32 formula units, with the dopants in quasi-random arrangement 2, stress-free: the element X changes", "HfO2 with 2n Y on cation sites and n anion vacancies, in a cell of 32 formula units, with the dopants in quasi-random arrangement 2, stress-free: the number n changes"], "method": "Plane-wave PAW DFT in our DFT code, with static nuclei, in a neutral periodic cell of 32 formula units, Hf30Y2O63. Structures were searched with the learned potential PET-MAD, which also proposed the steps, and relaxed on r²SCAN+rVV10's forces at the k-point (¼, ¼, ¼). Values in r²SCAN, PBEsol and LDA are each relaxed again in that functional, on its own lattice, and HSE06's are single points on the r²SCAN+rVV10 structures. Energies, gaps and charges are taken on four k-points that include Γ, after a search for lower electronic states, which also tries spin in the main method, and in the others if the gap is narrow. A gap is between the last filled and the first empty level there, a defect's included. The smooth cutoff is centred at 570 eV, or 510 eV in HSE06. The cell's edges are free and its angles held, but for the monoclinic phase's own. The polar phase's long axis is a, its polar and spacer layers alternate along b, and its polar axis is c. Space groups are those of the pure oxides. Each phase was tested for a plateau by relaxing its atoms further, towards 0.001 eV/Å, and then its cell if they moved, and any fall of over 0.5 meV per formula unit was kept. The cations are in one fixed quasi-random arrangement. Coordinations are Hoppe's effective ones, with their weighted bond lengths. PET-MAD tried each compensating vacancy or guest anion on each site in turn, separately in each stress-free phase. The search for the tetragonal phase leans against forms in which Hf and Zr lose their eighth bond, and of two searches for a sevenfold phase, one that keeps it whole is preferred to one that half collapses. Two cells' levels are lined up by the mean electrostatic potential at their O atoms. There is no vibrational, surface or interface energy.", "known_errors": ["The checks against measurements give mean differences, for r²SCAN+rVV10 unless another method is named. Our marks were set beforehand. A value's is in brackets, and changes between compositions or stresses have to be within 50% of their size, with 80% going the right way.", "The polar phase's lattice constants, against measured ones of HfO2 with Ce, Y or Zr and of ZrO2: 0.6% off on 16 values (mark 1%). This met our marks.", "The HSE06 gap, against a film of Hf0.5Zr0.5O2: 6% too high on 1 value (mark 10%). This met our marks.", "The tetragonal phase's energy over the monoclinic's at 0 K, against the heats of that change in hot HfO2 and ZrO2: 28% too high on 2 values (mark 30%); the change is 98% off. This missed our marks.", "Whether the dopants with which one lab found a high remanent polarisation (Y, La, Sr, Ba, Nd, Sm and Er) favour polar over monoclinic HfO2, at 6.25%, more than those with a low one (Al, Ga, In, Mg, Co and Ni): 42 of 42 pairs go the right way. This met our marks. The order within either group wasn't tested.", "Which way HfO2's phases move with more Y, Sr, Ba, Mg or Ce, against experiment: 5 of 6 go the right way. This met our marks. The wrong one is Mg's.", "Other dopants weren't checked, nor the effects of vacancies or strain.", "VASP's r²SCAN+rVV10 differs by 6% on 23 energies (of 36 meV per formula unit on average).", "In undoped crystals, on 33 energies (of 47 meV per formula unit on average), the differences from the RPA are 6% for r²SCAN+rVV10, 33% for r²SCAN, 13% for PBEsol, 35% for LDA and 50% for HSE06.", "A doped cell's stress-free phases are searched twice, the second time harder. So a lower form may remain.", "Another quasi-random arrangement of the dopants changed 84 energies between phases by 24% on average, and 28 meV per formula unit at most."], "doubts": ["Some of these results are doubtful; see the notes after them."], "energy_over_the_polar_phase_meV_per_formula_unit": {"monoclinic (P2₁/c)": {"r²SCAN+rVV10": -38.8, "r²SCAN": -56.3, "PBEsol": -55.3, "HSE06": -66.1, "methods_agree_on_the_sign": "yes"}, "antipolar orthorhombic (Pbca)": {"r²SCAN+rVV10": -20.5, "r²SCAN": -17.6, "HSE06": -13.8, "methods_agree_on_the_sign": "yes"}, "tetragonal (P4₂/nmc)": {"r²SCAN+rVV10": 34.3, "r²SCAN": 30.3, "PBEsol": 32.1, "HSE06": 33.5, "methods_agree_on_the_sign": "yes"}, "non-polar orthorhombic (Pbcn)": {"r²SCAN+rVV10": 71.9, "r²SCAN": 31.6, "PBEsol": 69.3, "HSE06": 10.9, "methods_agree_on_the_sign": "yes among these, but there is no value in LDA"}}, "lowest_of_these": {"r²SCAN+rVV10": "monoclinic", "r²SCAN": "monoclinic", "PBEsol": "monoclinic", "LDA": "monoclinic", "HSE06": "monoclinic"}, "changes": {"from": "HfO2 with Y on 6.25% of the cation sites and compensating vacancies on 1.56% of the O sites, stress-free", "the polar phase's own energy, in meV per formula unit": {"r²SCAN+rVV10": 4.4, "r²SCAN": 4.1, "PBEsol": 4.0, "LDA": 4.3, "HSE06": 3.8, "methods_agree_on_the_sign": "yes"}, "the monoclinic (P2₁/c) phase's energy over the polar phase's, in meV per formula unit": {"r²SCAN+rVV10": -5.4, "r²SCAN": -6.3, "PBEsol": -5.7, "HSE06": -7.2, "methods_agree_on_the_sign": "yes"}, "the antipolar orthorhombic (Pbca) phase's energy over the polar phase's, in meV per formula unit": {"r²SCAN+rVV10": -6.1, "PBEsol": -5.5, "HSE06": -5.0, "methods_agree_on_the_sign": "yes"}, "the tetragonal (P4₂/nmc) phase's energy over the polar phase's, in meV per formula unit": {"r²SCAN+rVV10": -6.5, "r²SCAN": -11.8, "PBEsol": -5.4, "HSE06": -5.7, "methods_agree_on_the_sign": "yes", "note": "The other case's record lists a doubt on this."}, "the non-polar orthorhombic (Pbcn) phase's energy over the polar phase's, in meV per formula unit": {"r²SCAN+rVV10": -17.5, "r²SCAN": -17.0, "PBEsol": -15.9, "HSE06": -19.0, "methods_agree_on_the_sign": "yes among these, but there is no value in LDA", "note": "The other case's record lists a doubt on this."}, "the polar phase's gap, in eV": {"r²SCAN+rVV10": -0.01, "r²SCAN": 0.0, "PBEsol": 0.0, "LDA": -0.01, "HSE06": 0.0, "methods_agree_on_the_sign": "too close to tell"}, "the polar phase's last filled and first empty levels, in eV": {"HSE06": [0.01, 0.01]}}, "phases": {"polar orthorhombic (Pca2₁)": {"search": "PET-MAD relaxed 91 starts, of which 91 kept this phase, and r²SCAN+rVV10 refined 18.", "r²SCAN+rVV10": {"a_b_c_A": [5.246, 5.036, 5.072], "volume_per_cation_site_A3": 33.5, "by_element": {"Y": {"coordination": 6.4, "bond_A": 2.252, "bader_charge_e": 2.24}, "Hf": {"coordination": 6.7, "bond_A": 2.129, "bader_charge_e": 2.73}, "O": {"coordination": 3.4, "bond_A": 2.133, "bader_charge_e": -1.37}}, "mean_anion_shifts_from_fluorite_A": {"tetragonal_along_a": 0.339, "polar_along_c": 0.27, "antipolar_along_c": 0.27}, "rms_shift_from_the_pure_phase_A": 0.09}, "r²SCAN": {"a_b_c_A": [5.262, 5.048, 5.088]}, "PBEsol": {"a_b_c_A": [5.242, 5.035, 5.07]}, "LDA": {"a_b_c_A": [5.195, 4.995, 5.026]}, "gap_eV": {"r²SCAN+rVV10": 3.82, "r²SCAN": 3.91, "PBEsol": 3.42, "LDA": 3.37, "HSE06": 4.94}, "lowest_sites_found": [{"what": "anion vacancy", "bonded_sites": ["Hf", "Hf", "Y"], "nearest_dopant_A": 2.0}]}, "monoclinic (P2₁/c)": {"search": "PET-MAD relaxed 91 starts, of which 91 kept this phase, and r²SCAN+rVV10 refined 17.", "r²SCAN+rVV10": {"a_b_c_A": [5.287, 5.125, 5.192], "angles_deg": [90.0, 90.0, 99.4], "volume_per_cation_site_A3": 34.7, "by_element": {"Y": {"coordination": 6.3, "bond_A": 2.237, "bader_charge_e": 2.24}, "Hf": {"coordination": 6.6, "bond_A": 2.125, "bader_charge_e": 2.72}, "O": {"coordination": 3.4, "bond_A": 2.13, "bader_charge_e": -1.37}}}, "r²SCAN": {"a_b_c_A": [5.316, 5.146, 5.192], "angles_deg": [90.0, 90.0, 99.5]}, "PBEsol": {"a_b_c_A": [5.292, 5.129, 5.187], "angles_deg": [90.0, 90.0, 99.7]}, "LDA": {"a_b_c_A": [5.237, 5.082, 5.151], "angles_deg": [90.0, 90.0, 99.6]}, "gap_eV": {"r²SCAN+rVV10": 4.07, "r²SCAN": 4.13, "PBEsol": 3.66, "LDA": 3.6, "HSE06": 5.22}, "last_filled_and_first_empty_levels'_shifts_from_the_polar_phase_eV": {"HSE06": [0.04, 0.32]}, "lowest_sites_found": [{"what": "anion vacancy", "bonded_sites": ["Hf", "Hf", "Y"], "nearest_dopant_A": 2.1}]}, "antipolar orthorhombic (Pbca)": {"search": "PET-MAD relaxed 91 starts, of which 90 kept this phase, and r²SCAN+rVV10 refined 13.", "r²SCAN+rVV10": {"a_b_c_A": [5.239, 5.018, 5.07], "volume_per_cation_site_A3": 33.32, "by_element": {"Y": {"coordination": 6.9, "bond_A": 2.286, "bader_charge_e": 2.25}, "Hf": {"coordination": 6.7, "bond_A": 2.127, "bader_charge_e": 2.73}, "O": {"coordination": 3.4, "bond_A": 2.132, "bader_charge_e": -1.37}}}, "r²SCAN": {"a_b_c_A": [5.249, 5.033, 5.085]}, "PBEsol": {"a_b_c_A": [5.236, 5.017, 5.068]}, "LDA": {"a_b_c_A": [5.193, 4.974, 5.023]}, "gap_eV": {"r²SCAN+rVV10": 4.42, "r²SCAN": 4.48, "PBEsol": 3.9, "LDA": 3.86, "HSE06": 5.51}, "last_filled_and_first_empty_levels'_shifts_from_the_polar_phase_eV": {"HSE06": [-0.1, 0.47]}, "lowest_sites_found": [{"what": "anion vacancy", "bonded_sites": ["Hf", "Hf", "Hf", "Hf"], "nearest_dopant_A": 4.0}]}, "tetragonal (P4₂/nmc)": {"search": "PET-MAD relaxed 91 starts, of which 87 kept this phase, and r²SCAN+rVV10 refined 16.", "r²SCAN+rVV10": {"a_b_c_A": [5.157, 5.066, 5.065], "volume_per_cation_site_A3": 33.08, "by_element": {"Y": {"coordination": 7.5, "bond_A": 2.312, "bader_charge_e": 2.25}, "Hf": {"coordination": 6.7, "bond_A": 2.143, "bader_charge_e": 2.74}, "O": {"coordination": 3.4, "bond_A": 2.15, "bader_charge_e": -1.38}}, "rms_shift_from_the_pure_phase_A": 0.12, "share_of_Hf_and_Zr_with_eight_bonds_of_those_that_vacancies_allow": 0.99}, "r²SCAN": {"a_b_c_A": [5.192, 5.083, 5.099]}, "PBEsol": {"a_b_c_A": [5.149, 5.063, 5.063]}, "LDA": {"a_b_c_A": [5.088, 5.021, 5.021]}, "gap_eV": {"r²SCAN+rVV10": 4.89, "r²SCAN": 4.95, "PBEsol": 4.28, "LDA": 4.2, "HSE06": 6.06}, "last_filled_and_first_empty_levels'_shifts_from_the_polar_phase_eV": {"HSE06": [0.0, 1.12]}, "lowest_sites_found": [{"what": "anion vacancy", "bonded_sites": ["Hf", "Hf", "Hf", "Hf"], "nearest_dopant_A": 4.0}]}, "non-polar orthorhombic (Pbcn)": {"search": "PET-MAD relaxed 91 starts, of which 91 kept this phase, and r²SCAN+rVV10 refined 4.", "r²SCAN+rVV10": {"a_b_c_A": [5.667, 4.953, 5.198], "volume_per_cation_site_A3": 36.47, "by_element": {"Y": {"coordination": 4.9, "bond_A": 2.195, "bader_charge_e": 2.23}, "Hf": {"bond_A": 2.08, "bader_charge_e": 2.73}, "O": {"coordination": 2.9, "bond_A": 2.085, "bader_charge_e": -1.37}}}, "r²SCAN": {"a_b_c_A": [5.716, 4.944, 5.226]}, "PBEsol": {"a_b_c_A": [5.676, 4.95, 5.198]}, "gap_eV": {"r²SCAN+rVV10": 4.07, "r²SCAN": 4.13, "PBEsol": 3.75, "HSE06": 5.21}, "last_filled_and_first_empty_levels'_shifts_from_the_polar_phase_eV": {"HSE06": [-0.36, -0.09]}, "lowest_sites_found": [{"what": "anion vacancy", "bonded_sites": ["Hf", "Y", "Y"], "nearest_dopant_A": 2.0}]}}, "r²SCAN+rVV10_structure_of_the_polar_phase": {"cell_A": [[10.492, 0.0, 0.0], [0.0, 10.071, 0.0], [0.0, 0.0, 10.145]], "fractional_positions": {"Y": "0.0119 0.0056 0.0013; 0.9845 0.2385 0.2579", "Hf": "0.0156 0.0057 0.5016; 0.9843 0.2399 0.7501; 0.0096 0.5176 0.9818; 0.0157 0.5097 0.5022; 0.9835 0.7377 0.2526; 0.9807 0.7431 0.7454; 0.2341 0.0068 0.2509; 0.2331 0.0086 0.7506; 0.2638 0.2387 0.9962; 0.2635 0.2373 0.4974; 0.2526 0.5143 0.2589; 0.2354 0.5072 0.7518; 0.2680 0.7413 0.0021; 0.2678 0.7441 0.5044; 0.5159 0.0099 0.9984; 0.5172 0.0086 0.4998; 0.4814 0.2404 0.2483; 0.4820 0.2396 0.7493; 0.5166 0.5074 0.9993; 0.5173 0.5080 0.5011; 0.4890 0.7457 0.2504; 0.4841 0.7419 0.7515; 0.7335 0.0114 0.2480; 0.7335 0.0100 0.7500; 0.7662 0.2418 0.0011; 0.7657 0.2411 0.5030; 0.7319 0.5086 0.2495; 0.7303 0.5060 0.7480; 0.7661 0.7421 0.9987; 0.7650 0.7412 0.4986", "O": "0.1396 0.1450 0.1274; 0.1219 0.1326 0.3812; 0.1312 0.1446 0.6245; 0.1231 0.1500 0.8697; 0.1681 0.3973 0.4058; 0.0663 0.4116 0.6810; 0.1791 0.4107 0.9326; 0.1327 0.6088 0.1268; 0.1214 0.6427 0.3749; 0.1356 0.6417 0.6243; 0.1162 0.6474 0.8716; 0.0754 0.8972 0.1876; 0.1853 0.9071 0.4351; 0.0666 0.9095 0.6805; 0.1913 0.9038 0.9242; 0.3831 0.1054 0.1241; 0.3680 0.1060 0.3743; 0.3819 0.1060 0.6228; 0.3686 0.1029 0.8734; 0.3078 0.3431 0.1756; 0.4240 0.3468 0.4234; 0.3142 0.3404 0.6752; 0.4304 0.3412 0.9262; 0.3904 0.6070 0.1287; 0.3716 0.6092 0.3804; 0.3849 0.6040 0.6284; 0.3655 0.6051 0.8782; 0.3175 0.8351 0.1818; 0.4347 0.8416 0.4295; 0.3184 0.8397 0.6809; 0.4356 0.8364 0.9339; 0.6283 0.1491 0.1244; 0.6148 0.1461 0.3741; 0.6321 0.1439 0.6255; 0.6140 0.1447 0.8744; 0.5643 0.4095 0.1794; 0.6796 0.4081 0.4283; 0.5648 0.4074 0.6772; 0.6811 0.4099 0.9283; 0.6358 0.6441 0.1257; 0.6170 0.6451 0.3762; 0.6326 0.6442 0.6249; 0.6165 0.6442 0.8751; 0.5676 0.9121 0.1785; 0.6828 0.9095 0.4295; 0.5653 0.9103 0.6809; 0.6839 0.9113 0.9305; 0.8682 0.1060 0.1276; 0.8645 0.1016 0.3805; 0.8833 0.1041 0.6261; 0.8603 0.1138 0.8702; 0.8237 0.3546 0.1718; 0.9270 0.3431 0.4450; 0.8141 0.3382 0.6850; 0.9378 0.3386 0.9350; 0.8881 0.6061 0.1205; 0.8669 0.6021 0.3729; 0.8815 0.6052 0.6223; 0.8645 0.5991 0.8691; 0.8184 0.8398 0.1794; 0.9344 0.8349 0.4312; 0.8148 0.8410 0.6762; 0.9282 0.8270 0.9212"}}, "notes_on_the_results": {"doubts": ["Of the Hf and Zr that could have eight bonds in the tetragonal cell, fewer keep them in r²SCAN (38%) than in r²SCAN+rVV10 (99%). So that cell has distorted there, and part of the difference between the functionals is one of structure.", "In LDA, the Pbcn phase relaxed to a structure nearer to the polar phase. It ended 0.08 Å rms from the pure polar phase, with 0 atoms over 0.7 Å from its sites, and 6% of the way to the antipolar phase."]}, "run_times": ["one phase's search with PET-MAD, and its r²SCAN+rVV10 relaxations in our DFT code, 3 runs (95 atoms): 802 to 1,141 s each on 4 vCPUs (AMD EPYC).", "one phase's search with PET-MAD, and its r²SCAN+rVV10 relaxations in our DFT code, 5 runs (95 atoms): 1,143 to 2,130 s each on 8 vCPUs (AMD EPYC 9755, Intel Xeon).", "tighter r²SCAN+rVV10 relaxations of the phases in our DFT code, 5 runs (95 atoms): 60 to 145 s each on 8 vCPUs (AMD EPYC 9755).", "one phase's search with PET-MAD, and its r²SCAN+rVV10 relaxations in our DFT code, 2 runs (95 atoms): 177 to 235 s each on 16 vCPUs (AMD EPYC).", "r²SCAN+rVV10 single points in our DFT code, with a search for lower electronic states and Bader charges (95 atoms): 2,044 s on 8 vCPUs (AMD EPYC 9755).", "the phases, bands and saddle relaxed again in r²SCAN, in our DFT code, with steps from PET-MAD (95 atoms): 2,799 s on 8 vCPUs (AMD EPYC 9755).", "tighter r²SCAN relaxations of the phases in our DFT code (95 atoms): 342 s on 8 vCPUs (AMD EPYC 9755).", "r²SCAN single points in our DFT code, with a search for lower electronic states (95 atoms): 1,107 s on 8 vCPUs (AMD EPYC 9755).", "the phases, bands and saddle relaxed again in PBEsol, in our DFT code, with steps from PET-MAD (95 atoms): 1,579 s on 8 vCPUs (AMD EPYC 9755).", "tighter PBEsol relaxations of the phases in our DFT code (95 atoms): 326 s on 8 vCPUs (AMD EPYC 9755).", "PBEsol single points in our DFT code, with a search for lower electronic states (95 atoms): 308 s on 8 vCPUs (AMD EPYC 9755).", "the phases, bands and saddle relaxed again in LDA, in our DFT code, with steps from PET-MAD (95 atoms): 3,947 s on 8 vCPUs (AMD EPYC 9755).", "tighter LDA relaxations of the phases in our DFT code (95 atoms): 248 s on 8 vCPUs (AMD EPYC 9755).", "LDA single points in our DFT code, with a search for lower electronic states (95 atoms): 220 s on 8 vCPUs (AMD EPYC 9755).", "HSE06 single points in our DFT code, with a search for lower electronic states, 2 runs (95 atoms): 78 to 84 s each on one H100.", "r²SCAN+rVV10 single points in our DFT code, with a search for lower electronic states (95 atoms): 279 s on 8 vCPUs (AMD EPYC 9755)."]}